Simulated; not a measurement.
{"formula": "LaZn3P3", "space_group": "P6_3/m", "property": "electric field gradients and quadrupole couplings", "method": {"name": "r²SCAN", "program": "dft", "known_error": "In our tests on 74 crystals, 83 quadrupole couplings of various elements lay typically 10% from the measured ones, and within 25% four times in five, though small ones can be far off."}, "notes": ["The gradients are for atoms at rest. Vzz is the tensor's principal value of largest size. A coupling is the size of eQVzz/h, for the isotope's tabulated quadrupole moment Q (Stone, IAEA, INDC(NDS)-0833, 2021)."], "caution": "Some of these results are doubtful; see the notes after them.", "structure": {"cell": {"a": 9.569, "c": 3.969}, "sites": [["La", "2c", "1/3", "2/3", 0.25], ["Zn", "6h", 0.3543, 0.0368, 0.25], ["P", "6h", 0.4152, 0.305, 0.25]], "relaxed_in": "r²SCAN", "starting_structure": "a calculated one from the Alexandria database"}, "values": {"sites": {"La": {"Vzz_1e21_V_per_m2": -12.3, "asymmetry": 0.0, "Vzz_axis": "along c", "isotope": "139La", "quadrupole_coupling_size_MHz": 61.5, "highest_NQR_line_MHz": 13.2}, "Zn": {"Vzz_1e21_V_per_m2": 11.8, "asymmetry": 0.1, "isotope": "67Zn", "quadrupole_coupling_size_MHz": 34.8, "highest_NQR_line_MHz": 10.4}, "P": {"Vzz_1e21_V_per_m2": -2.63, "asymmetry": 0.83}}}, "ground_state": {"method": "r²SCAN", "program": "dft", "energy_above_hull_meV_per_atom": 33, "magnetic_order": "none"}, "notes_on_the_results": {"notes": ["Where the asymmetry is near 1, Vzz's sign and axis say little.", "The remaining notes are on the crystal's structure and ground state.", "The crystal lies 33 meV per atom above another structure of this formula, one built by analogy with a form of LaZn₃As₃, in space group Pnma.", "At its size, the gap in r²SCAN is typically 20 to 40% too narrow, by our tests, and can be under half the real one."]}, "run_times": {"this_property": ["r²SCAN single point with electric field gradients (14 atoms, 160 k-points): 16 s on 4 vCPUs (AMD EPYC)."]}}